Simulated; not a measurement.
{"formula": "Ra3In2O5Cl2", "space_group": "I4/mmm", "property": "lattice thermal conductivity", "of": {"temperature_K": 300}, "method": {"name": "the phonons' Boltzmann equation with three-phonon, four-phonon and isotope scattering, and wave-like tunnelling between branches, on forces from r²SCAN", "program": "The DFT code, phono3py 4.13 and FourPhonon 1.3, with our own scripts for the force constants", "known_error": "In our test of r²SCAN near 300 K on 7 crystals with such strongly damped phonons, it was typically a factor of 1.4 from the measured value, and mostly too low."}, "notes": ["The crystal is taken as perfectly ordered, and any mixing of its elements on one kind of site, as in a solid solution, would usually lower the conductivity, and greatly if their masses differ widely.", "The conductivity is a mean over directions, for the perfect lattice as it is at 0 K, whether or not that survives to this temperature.", "The force constants were fitted to the forces in 76 randomly displaced supercells, with Born charges found by perturbation theory with r²SCAN.", "The strongest bonds set the cubic forces' share, which says little of a loosely held atom.", "The carriers' medians are weighted by the heat that each mode carries, and that of the free path needn't be the product of the other two. These medians follow whichever modes still carry the heat, so more scattering can raise them.", "The carriers' speed along a direction is only its part that way, and the figures that name no direction are of the mean.", "Branches are counted from the lowest at each wavevector.", "The phonons' mesh has 726 wavevectors, and a listed mode's share of the heat is that of all its equivalent wavevectors together. The modes nearest Γ also stand for the longer waves that the mesh misses, so their shares, and those of the lowest frequencies, depend on the mesh.", "Tunnelling between branches is in the conductivity, and is left out of the shares of the heat and of the medians.", "An element's sites are numbered in the order in which the structure lists them.", "Ra is taken as one isotope, and the defects that radioactive decay leaves in a real crystal, which lower its conductivity, are left out.", "Wavevectors q are in the reciprocal axes of the conventional cell.", "The vibrations are calculated without spin–orbit coupling, which can shift them with such heavy atoms.", "The remaining notes are on the crystal's structure and ground state.", "Nearly all the compounds of Ra from which the hull is built are copies of like elements' compounds, so a missing competing phase is likelier than usual.", "The gap of an oxide of Zn, Cd, In or tetravalent Sn in r²SCAN is often half the real one."], "caution": "Some of these results are doubtful; see the notes after them.", "values": {"conductivity_W_per_m_K": 2.2, "conductivity_by_axis_W_per_m_K": {"a": 2.9, "b": 2.9, "c": 0.96}, "isotopically_pure_conductivity_W_per_m_K": 2.2, "conductivity_in_100_nm_grains_W_per_m_K": 1.7, "conductivity_by_axis_within_one_100_nm_grain_W_per_m_K": {"a": 2.3, "b": 2.3, "c": 0.56}, "frequency_below_which_heat_is_carried_in_100_nm_grains_cm-1": {"50%": 58, "90%": 334}, "percent_of_heat_by_the_lowest_three_branches_in_100_nm_grains": 46, "lattice_thermal_diffusivity_mm2_per_s": 1.2, "isochoric_heat_capacity_MJ_per_m3_K": 1.86, "heat_carriers": {"median_free_path_nm": 20, "median_speed_km_per_s": 1.9, "median_lifetime_ps": 12, "percent_of_heat_capacity_that_carries_half_the_heat": 1.3}, "heat_carriers_along_the_best_direction": {"median_speed_km_per_s": 1.8, "median_lifetime_ps": 9.3, "percent_of_heat_capacity_that_carries_half_the_heat": 1.1}, "heat_carriers_along_the_worst_direction": {"median_speed_km_per_s": 1.4, "median_lifetime_ps": 42, "percent_of_heat_capacity_that_carries_half_the_heat": 0.04}, "frequency_below_which_heat_is_carried_cm-1": {"50%": 40, "90%": 260}, "percent_of_heat_by_frequency_cm-1": {"0 to 50": 59, "50 to 100": 15, "100 to 150": 5, "150 to 200": 6, "200 to 250": 4, "250 to 300": 2, "300 to 350": 2, "350 to 400": 2, "over 400": 4}, "percent_of_heat_by_branch": {"1": 21, "2": 23, "3": 14, "4": 4, "5": 2, "6": 2, "7 to 36": 34}, "modes_that_carry_the_most_heat": [{"branch": 2, "at": "q = (1/11, 0, 1/3)", "equivalent_wavevectors": 8, "frequency_cm-1": 22, "speed_km_per_s": 2.7, "lifetime_ps": 33, "percent_of_heat": 3.9}, {"branch": 3, "at": "q = (1/11, 0, 1/3)", "equivalent_wavevectors": 8, "frequency_cm-1": 30, "speed_km_per_s": 3.4, "lifetime_ps": 20, "percent_of_heat": 3.6}, {"branch": 3, "at": "q = (1/11, 0, 0)", "equivalent_wavevectors": 4, "frequency_cm-1": 28, "speed_km_per_s": 3.9, "lifetime_ps": 23, "percent_of_heat": 3.5}, {"branch": 1, "at": "q = (1/11, 0, 0)", "equivalent_wavevectors": 4, "frequency_cm-1": 13, "speed_km_per_s": 1.9, "lifetime_ps": 84, "percent_of_heat": 3.1}, {"branch": 2, "at": "q = (1/11, 0, 0)", "equivalent_wavevectors": 4, "frequency_cm-1": 21, "speed_km_per_s": 2.8, "lifetime_ps": 37, "percent_of_heat": 3.1}, {"branch": 2, "at": "q = (0, 0, 1/3)", "equivalent_wavevectors": 2, "frequency_cm-1": 8, "speed_km_per_s": 1.8, "lifetime_ps": 300, "percent_of_heat": 2.4}, {"branch": 1, "at": "q = (0, 0, 1/3)", "equivalent_wavevectors": 2, "frequency_cm-1": 8, "speed_km_per_s": 1.8, "lifetime_ps": 300, "percent_of_heat": 2.4}, {"branch": 1, "at": "q = (1/11, 0, 1/3)", "equivalent_wavevectors": 8, "frequency_cm-1": 16, "speed_km_per_s": 1.8, "lifetime_ps": 38, "percent_of_heat": 2.0}], "heat_capacity_weighted_anharmonic_linewidth_percent_of_frequency": 4.1, "cubic_forces_at_classical_thermal_displacements_percent_of_harmonic": 18, "four_phonon_percent_of_heat_carrying_phonons_scattering": 13, "tunnelling_percent_of_conductivity": 10}, "structure": {"cell": {"a": 4.305, "c": 25.809}, "sites": [["Ra", "2a", 0, 0, 0], ["Ra", "4e", 0, 0, 0.1603], ["In", "4e", 0, 0, 0.4197], ["O", "2b", 0, 0, 0.5], ["O", "8g", 0, 0.5, 0.0913], ["Cl", "4e", 0, 0, 0.2954]], "relaxed_in": "r²SCAN", "starting_structure": "a guess, made by putting other elements into another crystal's structure, with its cell estimated from like compounds, by learned potentials and a fit to DFT's volumes"}, "ground_state": {"method": "r²SCAN", "program": "dft", "energy_above_hull_meV_per_atom": 0, "magnetic_order": "none"}, "notes_on_the_results": {"notes": ["The conductivity would be 15% higher without four-phonon scattering, and unchanged in the relaxation-time approximation.", "Our own correction for the longest sound waves, which phono3py's mesh samples poorly, gives 10% of the conductivity.", "The grains' walls are taken to scatter every phonon. The conductivity in grains includes 0.23 W/(m K) of tunnelling, which was calculated again with the walls' scattering added to the modes' widths. The values by axis within one grain include tunnelling.", "Tunnelling isn't calculated again for the mean values without four-phonon scattering and with one isotope of each element, but is held at 0.23 W/(m K).", "By the fitted force constants, the lowest optical mode at Γ is 43 cm⁻¹, moving the atoms mostly perpendicular to c, with 74% of its kinetic energy on Ra (74% on Ra2) and 14% on In; and the lowest mode of the waves that double the cell, at the zone-boundary point q = (0, 0, 1), is 18 cm⁻¹, moving the atoms mostly perpendicular to c, with 66% of its kinetic energy on Ra (37% on Ra2 and 28% on Ra1) and 23% on In. Under 40 cm⁻¹ the fit can be off by tens of cm⁻¹, and can hide a weak instability. A mode can be low because its atoms are heavy, so these shares needn't show which atom is held most loosely.", "At 300 K its phonons are strongly damped. Heat then also shifts their frequencies, which is left out, and can change the value by a third or more.", "A separate calculation of its harmonic spectrum, by frozen waves, found no imaginary mode at its own wavevectors."]}, "run_times": {"this_property": ["Drawing of randomly displaced supercells: 2 s on 4 vCPUs (AMD EPYC).", "r²SCAN single point, 80 runs: from 13 s (36 atoms, 12 k-points) to 1.9 min (60 atoms, 18 k-points) on 16 vCPUs, summing to 58 min.", "r²SCAN DFPT permittivity and Born charges with their ground state (12 atoms, 100 k-points, 320-point k-mesh for the field's response in a reduced basis): 6.3 min on 16 vCPUs (Intel Xeon).", "phono3py and FourPhonon, phonon Boltzmann transport with three-phonon scattering and randomly sampled four-phonon processes, after a fit of force constants to given forces (12 atoms, 726 three-phonon q-points): 4.4 min on 16 vCPUs (Intel Xeon).", "Together these used 18 vCPU-hours."]}}